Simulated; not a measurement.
{"formula": "C10H8O6Zn", "space_group": "C2/c", "property": "orbital make-up of the electronic states", "method": {"name": "r²SCAN+rVV10, with Löwdin's projections of the states", "program": "our DFT code", "known_error": "In our tests on 61 crystals, our DFT code and VASP agreed within 0.05 eV on a centre and 1 point on a share nine times in ten, but another choice of orbitals often changes a share by 10 to 60% of itself, and typically moves a centre by 0.1 eV, or by 0.3 for an early metal's d and 0.7 for a metal's p."}, "notes": ["Our DFT code projects the states on free atoms' orbitals, made orthogonal by Löwdin's method, and our own script averages over energy, so counts and shares are approximate.", "A shell's centre is the mean energy of the middle 80% of its filled states, over all its element's atoms, and its marks are the means around their 10% and 90% points. Its count includes its share of the bonds, so a formally empty shell has one too.", "What a shell has below the lowest energy that is counted, as in the 2s bands of N, O and F, is left out, so its count can be short.", "In our tests against measurement (in arXiv:1505.05245 and arXiv:2007.11150), r²SCAN put the d states of Zn and Cd 1.6 to 3.2 eV too high.", "Energies are from the valence-band top, and states are counted down to −12 eV, or −17 for Zn 3d. A shell may have gaps between its marks, so its centre is a mean and needn't be a level. Weight in a distant band can pull a mark far out, and the centre too.", "The shares of the highest filled and the lowest empty state are means over any states that are degenerate with them. Those within 0.3 eV can differ, since a flatter band nearby can outweigh that state.", "The rest of the states lies in shells that aren't named, such as most elements' outer s, or in no orbital, as between the atoms. Most metals' empty p shells aren't projected on, so their neighbours' counts and shares take in part of that weight.", "The remaining notes are on the crystal's structure and ground state.", "The gap in r²SCAN+rVV10 is typically 20 to 30% too narrow, by our tests."], "values": {"filled_shells": {"Zn 3d": {"electrons_per_atom": 9.9, "centre_eV": -4.72, "lower_mark_eV": -6.5, "upper_mark_eV": -3.1}, "H 1s": {"electrons_per_atom": 0.6, "centre_eV": -5.41, "lower_mark_eV": -9.0, "upper_mark_eV": -2.9}, "C 2p": {"electrons_per_atom": 2.5, "centre_eV": -5.4, "lower_mark_eV": -9.0, "upper_mark_eV": -1.5}, "O 2p": {"electrons_per_atom": 4.6, "centre_eV": -4.1, "lower_mark_eV": -8.0, "upper_mark_eV": -1.1}}, "shares_within_0.3_eV_of_the_valence_band_top_percent": {"C 2p": 57, "O 2p": 37, "H 1s": 4, "the rest": 1}, "shares_within_0.3_eV_of_the_conduction_band_bottom_percent": {"C 2p": 73, "O 2p": 22, "H 1s": 1, "the rest": 5}, "shares_of_the_highest_filled_state_percent": {"C 2p": 56, "O 2p": 39, "H 1s": 4, "the rest": 1}, "shares_of_the_lowest_empty_state_percent": {"C 2p": 73, "O 2p": 21, "H 1s": 1, "the rest": 5}}, "structure": {"cell": {"a": 16.44, "b": 8.464, "c": 7.261, "beta": 97.66}, "sites": [["Zn", "4e", 0, 0.0859, 0.25], ["H", "8f", 0.0524, 0.3965, 0.018], ["H", "8f", 0.1393, 0.5078, 0.122], ["H", "8f", 0.1533, 0.3256, 0.0046], ["H", "8f", 0.24, 0.0989, 0.7852], ["C", "8f", 0.0965, 0.128, 0.5945], ["C", "8f", 0.1145, 0.3898, 0.0905], ["C", "8f", 0.1741, 0.1936, 0.5405], ["C", "8f", 0.178, 0.2791, 0.3752], ["C", "8f", 0.2461, 0.1662, 0.6613], ["O", "8f", 0.0278, 0.1641, 0.5037], ["O", "8f", 0.1024, 0.0375, 0.7337], ["O", "8f", 0.1077, 0.3055, 0.2583]], "relaxed_in": "r²SCAN+rVV10", "starting_structure": "a measured one from the Crystallography Open Database"}, "ground_state": {"method": "r²SCAN+rVV10", "program": "our DFT code", "energy_above_hull_meV_per_atom": 234, "magnetic_order": "none"}, "run_times": {"this_property": ["Our DFT code, r²SCAN+rVV10 single point with density of states (50 atoms, 4×4×4 k-mesh, 8×8×8 k-mesh for the density of states): 1.8 min on 16 vCPUs (AMD EPYC)."]}}